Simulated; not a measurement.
{"formula": "Cu2CoSiO5", "space_group": "C2/m", "property": "infrared spectrum", "method": {"name": "r²SCAN+U (U = 2.3 eV on Co), from the harmonic vibrations at Γ and the Born charges, with those charges from Berry phases, and with the electronic permittivity in HSE06", "program": "dft", "known_error": "In our tests of r²SCAN on 200 measured infrared and Raman lines of 41 crystals, half of the frequencies were within 1.6% and nine in ten within 7%, soft ones worst, but no intensity was compared with a measurement; none of those tests was on a magnet."}, "notes": ["In our tests HSE06's electronic permittivity was 5% below the measured one in MnO, and 7 to 25% below PBEsol+U's in four oxides.", "By symmetry, the optical modes are 14Ag + 10Bg, seen in Raman spectra alone; and 11Au + 16Bu, seen in infrared spectra alone.", "Only a few kinds of bond are examined in naming a mode's motion, so it may also stretch others.", "The magnetic order has less symmetry than the atoms, and the modes are averaged over its domains, so any splitting that it causes is left out.", "The lines are at their harmonic, transverse frequencies. Stability away from Γ wasn't calculated. Intensities are areas, averaged over directions and for a mole of the formula as it's written. A relative one has the largest as 100, and is null where symmetry forbids the line. Brackets give the direction of the field that is absorbed. Only the main shares of the kinetic energy are given.", "The remaining notes are on the crystal's structure and ground state.", "r²SCAN binds monovalent Cu in oxides too weakly against divalent Cu and the metal, by about 0.1 eV for each Cu atom in our test against measurement. So it makes Cu₂O unstable against CuO and Cu, though the real one is stable.", "r²SCAN+U can choose the wrong magnetic order, or give one to a crystal that really has none."], "caution": "Some of these results are doubtful; see the notes after them.", "structure": {"cell": {"a": 9.453, "b": 6.26, "c": 7.899, "beta": 118.43}, "sites": [["Cu", "4e", 0.25, 0.25, 0], ["Cu", "4i", 0.1109, 0, 0.199], ["Co", "4h", 0, 0.2647, 0.5], ["Si", "4i", 0.2724, 0, 0.651], ["O", "4i", 0.1082, 0, 0.4378], ["O", "4i", 0.1272, 0, 0.9681], ["O", "4i", 0.4346, 0, 0.6312], ["O", "8j", 0.2464, 0.218, 0.7482]], "relaxed_in": "r²SCAN+U (U = 2.3 eV on Co)", "starting_structure": "a calculated one from the Open Quantum Materials Database"}, "values": {"infrared_active_lines": 27, "strongest_line_cm-1": 933, "its_intensity_km_per_mol": 847, "total_intensity_km_per_mol": 5361, "highest_polar_longitudinal_frequency_cm-1": 1006, "lines": [{"frequency_cm-1": 104, "symmetry": "Bg", "relative_intensity": null, "raman_active": true, "kinetic_energy": "Cu 71%, Co 28%"}, {"frequency_cm-1": 108, "symmetry": "Au (∥ b)", "relative_intensity": 4, "raman_active": false, "kinetic_energy": "Cu 79%"}, {"frequency_cm-1": 115, "symmetry": "Bg", "relative_intensity": null, "raman_active": true, "kinetic_energy": "Co 70%, Cu 25%"}, {"frequency_cm-1": 117, "symmetry": "Bu (⊥ b)", "relative_intensity": 0, "raman_active": false, "kinetic_energy": "Cu 41%, Co 34%, O 19%"}, {"frequency_cm-1": 126, "symmetry": "Au (∥ b)", "relative_intensity": 0, "raman_active": false, "kinetic_energy": "Cu 62%, Co 25%"}, {"frequency_cm-1": 140, "symmetry": "Bu (⊥ b)", "relative_intensity": 7, "raman_active": false, "kinetic_energy": "Cu 65%, Co 19%"}, {"frequency_cm-1": 143, "symmetry": "Bg", "relative_intensity": null, "raman_active": true, "kinetic_energy": "Co 55%, O 30%"}, {"frequency_cm-1": 154, "symmetry": "Bu (⊥ b)", "relative_intensity": 1, "raman_active": false, "kinetic_energy": "Cu 49%, Co 37%"}, {"frequency_cm-1": 157, "symmetry": "Au (∥ b)", "relative_intensity": 0, "raman_active": false, "kinetic_energy": "Cu 76%, O 22%"}, {"frequency_cm-1": 172, "symmetry": "Ag", "relative_intensity": null, "raman_active": true, "kinetic_energy": "Cu 54%, O 19%, Co 17%"}, {"frequency_cm-1": 187, "symmetry": "Ag", "relative_intensity": null, "raman_active": true, "kinetic_energy": "Cu 39%, O 34%"}, {"frequency_cm-1": 209, "symmetry": "Au (∥ b)", "relative_intensity": 4, "raman_active": false, "kinetic_energy": "Cu 71%, O 29%"}, {"frequency_cm-1": 209, "symmetry": "Bg", "relative_intensity": null, "raman_active": true, "kinetic_energy": "O 76%, Co 22%", "motion": "turns SiO₄ groups"}, {"frequency_cm-1": 232, "symmetry": "Ag", "relative_intensity": null, "raman_active": true, "kinetic_energy": "O 70%, Si 18%"}, {"frequency_cm-1": 234, "symmetry": "Bu (⊥ b)", "relative_intensity": 0, "raman_active": false, "kinetic_energy": "Cu 87%"}, {"frequency_cm-1": 234, "symmetry": "Au (∥ b)", "relative_intensity": 2, "raman_active": false, "kinetic_energy": "O 52%, Cu 21%, Co 19%"}, {"frequency_cm-1": 238, "symmetry": "Bu (⊥ b)", "relative_intensity": 31, "raman_active": false, "kinetic_energy": "O 50%, Co 31%"}, {"frequency_cm-1": 247, "symmetry": "Ag", "relative_intensity": null, "raman_active": true, "kinetic_energy": "Cu 67%, O 30%"}, {"frequency_cm-1": 275, "symmetry": "Ag", "relative_intensity": null, "raman_active": true, "kinetic_energy": "Co 51%, O 42%"}, {"frequency_cm-1": 278, "symmetry": "Bu (⊥ b)", "relative_intensity": 17, "raman_active": false, "kinetic_energy": "O 57%, Cu 26%"}, {"frequency_cm-1": 284, "symmetry": "Bg", "relative_intensity": null, "raman_active": true, "kinetic_energy": "O 79%"}, {"frequency_cm-1": 295, "symmetry": "Au (∥ b)", "relative_intensity": 21, "raman_active": false, "kinetic_energy": "O 65%"}, {"frequency_cm-1": 302, "symmetry": "Bu (⊥ b)", "relative_intensity": 6, "raman_active": false, "kinetic_energy": "Cu 64%, O 25%"}, {"frequency_cm-1": 309, "symmetry": "Bg", "relative_intensity": null, "raman_active": true, "kinetic_energy": "O 79%, Co 16%", "motion": "turns SiO₄ groups"}, {"frequency_cm-1": 321, "symmetry": "Ag", "relative_intensity": null, "raman_active": true, "kinetic_energy": "O 61%, Si 28%"}, {"frequency_cm-1": 372, "symmetry": "Au (∥ b)", "relative_intensity": 12, "raman_active": false, "kinetic_energy": "O 74%", "motion": "turns SiO₄ groups"}, {"frequency_cm-1": 377, "symmetry": "Bu (⊥ b)", "relative_intensity": 23, "raman_active": false, "kinetic_energy": "O 47%, Cu 24%, Si 23%", "motion": "stretches Cu–O"}, {"frequency_cm-1": 377, "symmetry": "Bg", "relative_intensity": null, "raman_active": true, "kinetic_energy": "O 96%", "motion": "bends SiO₄ groups"}, {"frequency_cm-1": 425, "symmetry": "Ag", "relative_intensity": null, "raman_active": true, "kinetic_energy": "O 89%", "motion": "bends SiO₄ groups"}, {"frequency_cm-1": 453, "symmetry": "Bu (⊥ b)", "relative_intensity": 13, "raman_active": false, "kinetic_energy": "O 81%", "motion": "bends SiO₄ groups"}, {"frequency_cm-1": 466, "symmetry": "Ag", "relative_intensity": null, "raman_active": true, "kinetic_energy": "O 82%", "motion": "stretches Cu–O"}, {"frequency_cm-1": 470, "symmetry": "Au (∥ b)", "relative_intensity": 15, "raman_active": false, "kinetic_energy": "O 97%", "motion": "bends SiO₄ groups"}, {"frequency_cm-1": 470, "symmetry": "Bu (⊥ b)", "relative_intensity": 31, "raman_active": false, "kinetic_energy": "O 78%, Si 15%", "motion": "bends SiO₄ groups"}, {"frequency_cm-1": 493, "symmetry": "Ag", "relative_intensity": null, "raman_active": true, "kinetic_energy": "O 80%, Si 17%", "motion": "bends SiO₄ groups"}, {"frequency_cm-1": 502, "symmetry": "Bg", "relative_intensity": null, "raman_active": true, "kinetic_energy": "O 97%", "motion": "stretches Cu–O"}, {"frequency_cm-1": 515, "symmetry": "Bu (⊥ b)", "relative_intensity": 16, "raman_active": false, "kinetic_energy": "O 82%, Cu 16%", "motion": "stretches Cu–O"}, {"frequency_cm-1": 520, "symmetry": "Au (∥ b)", "relative_intensity": 22, "raman_active": false, "kinetic_energy": "O 68%, Si 25%", "motion": "bends SiO₄ groups"}, {"frequency_cm-1": 521, "symmetry": "Bu (⊥ b)", "relative_intensity": 15, "raman_active": false, "kinetic_energy": "O 81%, Si 16%", "motion": "stretches Cu–O"}, {"frequency_cm-1": 556, "symmetry": "Bg", "relative_intensity": null, "raman_active": true, "kinetic_energy": "O 78%, Si 21%", "motion": "bends SiO₄ groups"}, {"frequency_cm-1": 556, "symmetry": "Bu (⊥ b)", "relative_intensity": 34, "raman_active": false, "kinetic_energy": "O 76%, Cu 16%", "motion": "stretches Cu–O"}, {"frequency_cm-1": 576, "symmetry": "Ag", "relative_intensity": null, "raman_active": true, "kinetic_energy": "O 93%", "motion": "stretches Cu–O"}, {"frequency_cm-1": 580, "symmetry": "Au (∥ b)", "relative_intensity": 43, "raman_active": false, "kinetic_energy": "O 81%, Cu 18%", "motion": "stretches Cu–O"}, {"frequency_cm-1": 605, "symmetry": "Ag", "relative_intensity": null, "raman_active": true, "kinetic_energy": "O 79%, Si 15%", "motion": "bends SiO₄ groups"}, {"frequency_cm-1": 835, "symmetry": "Ag", "relative_intensity": null, "raman_active": true, "kinetic_energy": "O 68%, Si 32%", "motion": "stretches Si–O antisymmetrically"}, {"frequency_cm-1": 840, "symmetry": "Bu (⊥ b)", "relative_intensity": 37, "raman_active": false, "kinetic_energy": "O 90%", "motion": "stretches Si–O"}, {"frequency_cm-1": 853, "symmetry": "Ag", "relative_intensity": null, "raman_active": true, "kinetic_energy": "O 94%", "motion": "stretches Si–O"}, {"frequency_cm-1": 853, "symmetry": "Bu (⊥ b)", "relative_intensity": 81, "raman_active": false, "kinetic_energy": "O 73%, Si 26%", "motion": "stretches Si–O"}, {"frequency_cm-1": 874, "symmetry": "Au (∥ b)", "relative_intensity": 95, "raman_active": false, "kinetic_energy": "O 60%, Si 40%", "motion": "stretches Si–O antisymmetrically"}, {"frequency_cm-1": 888, "symmetry": "Bg", "relative_intensity": null, "raman_active": true, "kinetic_energy": "O 58%, Si 42%", "motion": "stretches Si–O antisymmetrically"}, {"frequency_cm-1": 933, "symmetry": "Bu (⊥ b)", "relative_intensity": 100, "raman_active": false, "kinetic_energy": "O 55%, Si 45%", "motion": "stretches Si–O antisymmetrically"}, {"frequency_cm-1": 965, "symmetry": "Ag", "relative_intensity": null, "raman_active": true, "kinetic_energy": "O 59%, Si 41%", "motion": "stretches Si–O antisymmetrically"}]}, "ground_state": {"method": "r²SCAN+U", "program": "dft", "energy_above_hull_meV_per_atom": 37, "magnetic_order": "antiferromagnetic"}, "notes_on_the_results": {"notes": ["The second strongest line, at 874 cm⁻¹, is 95% as strong as the strongest, so a small error could make them change places.", "The Born charges, as means over directions and each element's atoms, are 1.93 for Cu, 2.27 for Co, 3.36 for Si and −1.90 for O. A line's dipole needn't follow from the mean Born charges, since their principal values run from 0.38 to 2.79 for Cu and from −2.71 to −1.18 for O.", "The remaining notes are on the crystal's structure and ground state.", "In its magnetic order, a distortion shifts atoms by up to 0.04 Å, which is averaged out in the structure that is given.", "The crystal has moments on Cu, which has no U, and in our tests on such compounds the gap in r²SCAN+U was typically a third of HSE06's."]}, "run_times": {"this_property": ["r²SCAN+U finite-difference Γ-point phonons with their ground state (36 atoms, 60 k-points, spin-polarised): 5.9 h on 16 vCPUs (AMD EPYC).", "r²SCAN+U single point with Berry-phase polarisation, 55 runs (36 atoms, 147 k-points, spin-polarised): 12 to 31 min each on 16 vCPUs (AMD EPYC), summing to 18 h.", "HSE06 single point (36 atoms, 24 k-points, spin-polarised): 42 min on 16 vCPUs (AMD EPYC).", "HSE06 DFPT permittivity and Born charges with their ground state (36 atoms, 24 k-points, spin-polarised): 1.7 h on 32 vCPUs (AMD EPYC).", "Together these used 450 vCPU-hours."]}}